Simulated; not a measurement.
{"formula": "Rb2SeBr4Cl2", "space_group": "I4/mmm", "property": "Bader charges", "method": {"name": "r²SCAN+rVV10, with Bader's analysis of the density", "program": "our DFT code", "known_error": "In our tests on over 100 crystals, our DFT code's and VASP's mean charges of an element differed by 0.01 e in the median, and by about 0.3 e at most, in perchlorates, where our DFT code's match a calculation with all the electrons."}, "notes": ["A Bader charge is not an oxidation state: in a salt it's usually smaller, and in an alloy it also counts how the atoms share the space.", "Our own script averages the atoms' charges, and gives any maximum of the density on a bond between two like atoms of a non-metal or metalloid to those atoms.", "The remaining notes are on the crystal's structure and ground state.", "The gap of a halide in r²SCAN+rVV10 is typically 25 to 35% too narrow, by our tests."], "structure": {"cell": {"a": 7.32, "c": 10.201}, "sites": [["Rb", "4d", 0, 0.5, 0.25], ["Se", "2a", 0, 0, 0], ["Br", "8h", 0.2489, 0.2489, 0], ["Cl", "4e", 0, 0, 0.2369]], "relaxed_in": "r²SCAN+rVV10", "starting_structure": "a calculated one from the Alexandria database"}, "values": {"mean_charges_e": {"Rb": 0.87, "Se": 1.0, "Br": -0.43, "Cl": -0.52}, "mean_basin_volumes_Å3": {"Rb": 27.9, "Se": 14.8, "Br": 35.2, "Cl": 30.8}}, "ground_state": {"method": "r²SCAN+rVV10", "program": "our DFT code", "energy_above_hull_meV_per_atom": 4, "magnetic_order": "none"}, "run_times": {"this_property": ["Our DFT code, r²SCAN+rVV10 single point with Bader charges (9 atoms, 5×5×5 k-mesh): 14 s on 4 vCPUs (Intel Xeon)."]}}